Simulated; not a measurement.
{"formula": "SrCN2", "space_group": "Pnma", "property": "point defect", "of": {"defect": "interstitial N"}, "method": {"name": "HSE06 supercell at one k-point, with the atoms held where r²SCAN left them after a search in PBEsol, and corrected for its size", "program": "VASP 6.6.1, with our DFT code for the band gap and the permittivities, and pydefect 0.10.1 for the correction", "known_error": "This sort of defect wasn't checked systematically, but donors' levels deeper than 0.1 eV were 0.3 eV from measured ones on average, and anion vacancies' 0.5 eV; it binds localised holes less deeply than our study in r²SCAN, by up to 2 eV in the widest gaps."}, "notes": ["Charges from +1 to −3 were calculated, in a supercell of 64 atoms whose images lie 9.6 Å apart. There, at one mean-value k-point, away from Γ, VASP relaxed 16 defect structures with PBEsol, and then, with r²SCAN, the best at each charge that the defect held. A relaxation stops, often at its first step in the second functional, once it is predicted to gain under 4 meV more in the first or 8 meV in the second, and that gain is counted. One that runs out of steps may have up to 50 meV left. The size correction (after Kumagai and Oba) uses a static permittivity of 6.3 to 8.7 by axis.", "VASP then ran HSE06 on six of the defect's structures and on the perfect cell, with the atoms held. Those are the states that were stable in r²SCAN or might become so, and the hybrid hasn't tested any other charge. The valence-band top is the perfect cell's highest level, moved by r²SCAN's step from its k-point to the true top, and the gap of 4.8 eV is HSE06's by our DFT code.", "Each charge's spin was chosen at a k-point that splits degenerate levels, and in PBEsol unless another came close there, so a higher one may be the true one. Only its likeliest places were calculated, so a lower one may have been missed. Only the nearest neighbours are listed, so longer bonds may be left out.", "The remaining notes are on the crystal's structure and ground state.", "The gap in r²SCAN is typically 20 to 30% too narrow, by our tests."], "caution": "Some of these results are doubtful; see the notes after them.", "structure": {"cell": {"a": 12.448, "b": 3.966, "c": 5.401}, "sites": [["Sr", "4c", 0.1308, 0.25, 0.1131], ["C", "4c", 0.377, 0.25, 0.1143], ["N", "4c", 0.3274, 0.25, 0.9168], ["N", "4c", 0.4234, 0.25, 0.3151]], "relaxed_in": "r²SCAN", "starting_structure": "a calculated one from the Materials Project"}, "values": {"host_band_gap_eV": 4.84, "stable_charges": [1, 0, -1, -2, -3], "transition_levels": [{"charges": "+1/0", "above_valence_band_eV": 2.05, "below_conduction_band_eV": 2.79}, {"charges": "0/-1", "above_valence_band_eV": 2.68, "below_conduction_band_eV": 2.15}, {"charges": "-1/-2", "above_valence_band_eV": 3.84, "below_conduction_band_eV": 1.0}, {"charges": "-2/-3", "above_valence_band_eV": 4.22, "below_conduction_band_eV": 0.62}]}, "ground_state": {"method": "r²SCAN", "program": "our DFT code", "energy_above_hull_meV_per_atom": 0, "magnetic_order": "none"}, "notes_on_the_results": {"notes": ["As the Fermi level rises through the gap, the defect's charge goes from +1 to 0, then −1, then −2, then −3. (+1/0) lies 2.05 eV above the valence-band top and 2.79 eV below the conduction-band bottom. (0/−1) lies 2.68 eV above the valence-band top and 2.15 eV below the conduction-band bottom. (−1/−2) lies 3.84 eV above the valence-band top and 1.00 eV below the conduction-band bottom. (−2/−3) lies 4.22 eV above the valence-band top and 0.62 eV below the conduction-band bottom.", "Counting from the valence-band top, the study from r²SCAN's energies, in the same gap, has (+1/0) at 1.96 eV; (0/−1) at 2.66 eV; (−1/−2) unsettled at 3.35 eV; (−2/−3) at 4.46 eV. That study's energy at a charge of −2 isn't plain r²SCAN's, whose self-interaction tends to spread a carrier. The trapped hole's energy is taken from its orbital, as calculated in the same structure without that carrier.", "At a charge of −3, it has 1 C at 1.37 Å. At a charge of −2, with one unpaired electron and 88% of the atoms' spin on two N, it has 1 C at 1.36 Å. At a charge of −1, it has 1 C at 1.37 Å. At a charge of 0, with one unpaired electron and 87% of the atoms' spin on two N, it has 1 N at 1.18 Å, and one C atom has moved 1.0 Å away from it. At a charge of +1, it has 1 N at 1.12 Å, and one C atom has moved 1.0 Å away from it.", "At a charge of +1, HSE06 leaves a force of 1.2 eV/Å, net of any in the perfect cell, on an atom, so that state might gain up to some tenths of an eV by relaxing. With self-interaction taken out, the study in r²SCAN traps a hole 4.46 eV from the valence-band top, at a charge of −2. Methods can differ by half an eV or more on such a carrier, even on one structure.", "In the study in r²SCAN, the last electron at a charge of −3 is bound hardly more deeply, if at all, than one that traps itself in the perfect crystal, which gains 0.48 eV with its self-interaction avoided. So it may belong or pass to the host, and that charge may not be stable. HSE06 often makes so wide a gap too narrow, by a few tenths of an eV or, in the widest, by over 2 eV, so levels may lie further from one edge or both than is given, and one just inside the true gap may be missed."]}, "run_times": {"this_property": ["Our DFT code, r²SCAN single point (16 atoms, 40 k-points): 4 s on 4 vCPUs (Intel Xeon 6975P-C).", "Our DFT code, HSE06 single point with band energies (16 atoms, 30 k-points, bands at 4 k-points): 36 s on 16 vCPUs (AMD EPYC).", "Our DFT code, r²SCAN single point with band energies (16 atoms, 72 k-points, bands at 4 k-points): 8 s on 4 vCPUs (AMD EPYC 9R45).", "Our DFT code, r²SCAN DFPT Γ-point phonons, permittivity and Born charges with their ground state (16 atoms, 40 k-points, further k-points of its own for the field's response): 26 s on 16 vCPUs (AMD EPYC).", "pydefect, finite-size charge corrections, 32 runs: 2 to 5 s each on 4 vCPUs, summing to 86 s.", "Its runs, timed or not, include those on the perfect crystal, and the semilocal search for the defect's structures."]}}